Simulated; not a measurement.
{"formula": "Zn2MoO4(SeO3)", "space_group": "P2_1", "property": "surface energy and band edges", "of": {"face": "(0 0 1)", "terminations": ["ZnO, with O at 0.49 Å beneath it as cut", "OSe, with 2 O at 0.49 Å beneath it as cut"]}, "method": {"name": "r²SCAN on a slab, with HSE06 for the band edges that are marked so", "program": "dft", "known_error": "In our tests on ten faces, ionisation energies were on average 0.4 eV off in HSE06 and 0.8 in r²SCAN, and up to 1.1 and 1.7 too low (MgO), and seven faces' affinities 0.3 and 0.4 eV off on average, and up to 0.9 and 1.2; the surface energy is untested."}, "notes": ["The band edges are the crystal's own, and leave out the face's states in the gap, which either side may hold.", "The slab's two sides differ, so its energy and stress are their means, and any pair of numbers is in the order of the terminations.", "The slab is bare and stoichiometric. A learned potential (PET-OMat) chose its cut and starting positions, from which r²SCAN relaxed it, with its middle held. A reconstruction may have been missed.", "The remaining notes are on the crystal's structure and ground state.", "In a wide-gap oxide of Ti, V, Nb, Ta, Mo or W, the gap in r²SCAN is typically 0 to 15% below the measured edge of absorption, by our tests."], "structure": {"cell": {"a": 5.146, "b": 8.321, "c": 7.228, "beta": 98.66}, "sites": [["Zn", "2a", 0.0345, 0, 0.2726], ["Zn", "2a", 0.4394, 0.1767, 0.9853], ["Mo", "2a", 0.4272, 0.665, 0.4836], ["Se", "2a", 0.0391, 0.8783, 0.8854], ["O", "2a", 0.1664, 0.3426, 0.9512], ["O", "2a", 0.2043, 0.6993, 0.8799], ["O", "2a", 0.2206, 0.514, 0.5517], ["O", "2a", 0.2522, 0.846, 0.4498], ["O", "2a", 0.2594, 0.9773, 0.0489], ["O", "2a", 0.2946, 0.1869, 0.338], ["O", "2a", 0.478, 0.109, 0.7327]], "relaxed_in": "r²SCAN", "starting_structure": "a measured one from the Crystallography Open Database", "slab": {"atoms": 66, "thickness_A": 21.4, "surface_cell": {"a": 5.15, "b": 8.32, "gamma": 90.0}}}, "values": {"mean_surface_energy_J_per_m2": 0.5, "ionisation_energy_eV": [7.91, 7.53], "electron_affinity_eV": [3.75, 3.38], "ionisation_energy_hse06_eV": [8.7, 8.36], "electron_affinity_hse06_eV": [3.4, 3.06], "filled_surface_states_above_valence_top_eV": 0.3, "empty_surface_states_below_conduction_bottom_eV": 0.28, "mean_tensile_surface_stress_averaged_over_directions_N_per_m": -0.4, "outer_atoms_move_out_from_slab_middle_A": [{"Zn": -0.78, "O": -0.1}, {"Se": 0.02, "O": 0.15}]}, "ground_state": {"method": "r²SCAN", "program": "dft", "energy_above_hull_meV_per_atom": 0, "magnetic_order": "none"}, "notes_on_the_results": {"notes": ["The cut breaks 9.3 Zn–O (1.95 to 2.25 Å) bonds per nm², besides 2.3 Zn–O (2.76 Å) contacts, for the two new faces together."]}, "run_times": {"this_property": ["The learned potential PET-OMat, first guess at the structure, which DFT may not use (22 atoms): 22 s on 4 vCPUs (Intel Xeon).", "The learned potential PET-OMat, screening and relaxations of candidate slabs, 4 runs (at most 128 atoms): from 2.6 min (1 face) to 12 min (13 faces) on 16 vCPUs (AMD EPYC), summing to 21 min.", "r²SCAN relaxation in a fixed cell, 6 runs (cell with vacuum): from 28 s (44 atoms, 8 k-points, 8 steps) to 83 s (88 atoms, 6 k-points, 9 steps) on 16 vCPUs (AMD EPYC), summing to 5.2 min.", "r²SCAN single point, 12 runs: from 13 s (44 atoms, 6 k-points, cell with vacuum) to 3.2 min (66 atoms, 55 k-points, cell with vacuum) on 16 vCPUs (AMD EPYC), summing to 9.7 min.", "r²SCAN single point, 4 runs (22 atoms): from 18 s (45 k-points) to 26 s (40 k-points) on 4 vCPUs (AMD EPYC), summing to 93 s.", "r²SCAN single point with band energies, 3 runs (cell with vacuum): from 90 s (66 atoms, 12 k-points, bands at 29 k-points) to 2.1 min (110 atoms, 9 k-points, bands at 14 k-points) on 16 vCPUs (AMD EPYC), summing to 5.1 min.", "r²SCAN single point with band energies, 2 runs (22 atoms, bands at 1 k-point): 14 s (24 k-points) and 15 s (20 k-points) on 4 vCPUs (AMD EPYC).", "HSE06 single point with band energies (22 atoms, 20 k-points, bands at 2 k-points): 33 s on 16 vCPUs (AMD EPYC).", "HSE06 single point, 2 runs (cell with vacuum): 63 s (44 atoms, 6 k-points) and 1.7 min (66 atoms, 4 k-points) on 16 vCPUs (AMD EPYC).", "Together these used 12 vCPU-hours.", "These runs were for 4 cuts of its faces together."]}}